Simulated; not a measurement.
{"formula": "TmBi2O4Cl", "space_group": "P4/mmm", "property": "orbital make-up of the electronic states", "method": {"name": "r²SCAN, with Löwdin's projections of the states", "program": "our DFT code", "known_error": "In our tests on 61 crystals, our DFT code and VASP agreed within 0.05 eV on a centre and 1 point on a share nine times in ten, but another choice of orbitals often changes a share by 10 to 60% of itself, and typically moves a centre by 0.1 eV, or by 0.3 for an early metal's d and 0.7 for a metal's p."}, "notes": ["Our DFT code projects the states on free atoms' orbitals, made orthogonal by Löwdin's method, and our own script averages over energy, so counts and shares are approximate.", "A shell's centre is the mean energy of the middle 80% of its filled states, over all its element's atoms, and its marks are the means around their 10% and 90% points. Its count includes its share of the bonds, so a formally empty shell has one too.", "What a shell has below the lowest energy that is counted, as in the 2s bands of N, O and F, is left out, so its count can be short.", "Energies are from the valence-band top, and states are counted down to −12 eV, or −17 for Bi 6s. A shell may have gaps between its marks, so its centre is a mean and needn't be a level. Weight in a distant band can pull a mark far out, and the centre too.", "The shares of the highest filled and the lowest empty state are means over any states that are degenerate with them. Those within 0.3 eV can differ, since a flatter band nearby can outweigh that state.", "The rest of the states lies in shells that aren't named, such as most elements' outer s, or in no orbital, as between the atoms. Most metals' empty p shells aren't projected on, so their neighbours' counts and shares take in part of that weight.", "The d shell of Tm is wide enough to take in part of the neighbours' states, so its weight in the filled states can be too high.", "These states are calculated without spin–orbit coupling, which would split Bi 6p.", "The remaining notes are on the crystal's structure and ground state.", "Tm is calculated as trivalent, with its 4f electrons held in the core, so their moment and levels are left out. Its PAW file is pslibrary's, regenerated with an added f projector that was set by agreement with VASP.", "Tm's empty 4f level may really lie below the conduction band, and narrow the gap.", "The gap in r²SCAN is typically 20 to 30% too narrow, by our tests.", "With spin–orbit coupling a gap in r²SCAN is usually too narrow, so it needn't be nearer the real one than the gap without.", "The ground state's values with spin–orbit coupling are our DFT code's without it, plus the changes that VASP finds in r²SCAN, since our DFT code can't add it with our PAW files that hold 4f electrons in the core."], "caution": "The crystal's structure or ground state is in some doubt; see the notes after the results.", "values": {"filled_shells": {"Tm 5d": {"electrons_per_atom": 1.1, "centre_eV": -3.03, "lower_mark_eV": -5.1, "upper_mark_eV": -1.2}, "Bi 6s": {"electrons_per_atom": 1.7, "centre_eV": -8.16, "lower_mark_eV": -10.0, "upper_mark_eV": -1.2}, "Bi 6p": {"electrons_per_atom": 1.4, "centre_eV": -3.44, "lower_mark_eV": -4.7, "upper_mark_eV": -1.1}, "O 2p": {"electrons_per_atom": 5.0, "centre_eV": -2.38, "lower_mark_eV": -4.9, "upper_mark_eV": -0.8}, "Cl 3p": {"electrons_per_atom": 5.6, "centre_eV": -2.08, "lower_mark_eV": -3.7, "upper_mark_eV": -1.2}}, "shares_within_0.3_eV_of_the_valence_band_top_percent": {"O 2p": 64, "Cl 3p": 13, "Bi 6s": 12, "Bi 6p": 8, "Tm 5d": 1, "the rest": 2}, "shares_within_0.3_eV_of_the_conduction_band_bottom_percent": {"Bi 6p": 72, "Bi 6s": 5, "Tm 5d": 3, "O 2p": 3, "Cl 3p": 1, "the rest": 16}, "shares_of_the_highest_filled_state_percent": {"O 2p": 51, "Cl 3p": 24, "Bi 6s": 13, "Bi 6p": 10, "Tm 5d": 1, "the rest": 1}, "shares_of_the_lowest_empty_state_percent": {"Bi 6p": 75, "Bi 6s": 5, "Tm 5d": 3, "the rest": 17}}, "structure": {"cell": {"a": 3.83, "c": 8.946}, "sites": [["Tm", "1a", 0, 0, 0], ["Bi", "2h", 0.5, 0.5, 0.2756], ["O", "4i", 0, 0.5, 0.1502], ["Cl", "1b", 0, 0, 0.5]], "relaxed_in": "r²SCAN", "starting_structure": "a measured one from the Crystallography Open Database"}, "ground_state": {"method": "r²SCAN", "program": "our DFT code", "energy_above_hull_meV_per_atom": 0, "magnetic_order_without_4f_moments": "none"}, "notes_on_the_results": {"notes": ["The remaining notes are on the crystal's structure and ground state.", "The ground state's band edges weren't searched for again with spin–orbit coupling, so its gap with that may be too wide."]}, "run_times": {"this_property": ["Our DFT code, r²SCAN single point with density of states (8 atoms, 147 k-points, 1,575-point k-mesh for the density of states): 7 s on 16 vCPUs (AMD EPYC)."]}}